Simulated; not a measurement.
{"case": "S in place of Si at the interface of MoSi₂(001) on Si(110)", "method": "The results below are calculated by density functional theory, and not measured. Each follows the name of its functional. The learned potential PET-MAD relaxed 236 starting structures. From its lowest, undistorted sites and displacements of the best, r²SCAN in our DFT code (PAW, 500 eV, Gaussian smearing of 0.1 eV) relaxed 25 to 0.02 eV/Å on a shifted 3×3 k-mesh, and gave the listed sites' values on 6×5. The slab has a dipole correction. Its two ends are held, at the distance that PET-MAD's relaxation or else the clean cell gave, unless r²SCAN's stress across it was over 0.3 GPa and so reset that. HSE06, also in our DFT code, ran on the whole cell at r²SCAN's structures. Its value is its difference from r²SCAN on 4×3, added to r²SCAN's. Taking that on 3×3 instead moves the energies and shifts that are given by up to 0.02 eV. For 4 of HSE06's sites our DFT code warned that a state with a gap or unpaired electrons might lie lower, which wasn't pursued. Band edges are the bulk crystal's in the same functional, placed in the cell by the potential at its atoms. For the lower density, only each region's lowest site, and any undistorted rival of a distorted one, were relaxed again by r²SCAN in a wider cell, with spin where they had it and values on 3×3. The meshes leave a change of under about 0.03 eV between the densities unresolved. A site has spin only where a moment is given. Nothing has spin–orbit coupling.", "check_against_measurements": "This method failed its check against measurements: r²SCAN missed 14 segregation and partition energies at silicides and germanides by 0.46 eV (root mean square), against 0.28 eV for guessing zero, though nearly all of those rest on one study each and about half weren't at equilibrium. Its shifts at the lowest site missed 22 measured changes in the effective barrier, mostly at unknown densities of dopant, by 0.26 eV, against 0.29 eV for guessing no change, and had the right sign for only 11 of the 15 that were 0.1 eV or more. No measurement tested the segregation energy from the semiconductor's interior, which site is lowest, the barriers themselves, or any value in HSE06 or at the lower density.", "numerical_checks": "In 24 cases at contacts, r²SCAN single points in VASP came within 0.08 eV of our DFT code's for one segregation energy each and any shift, and a finer k-mesh moved those by up to 0.04 eV. A longer search found no lower site for that energy but for a form of Se in Si that only a dense sheet can take. A slab thinner by a fifth moved four dopants' energies at one contact by up to 0.07 eV from the semiconductor's interior and 0.13 eV from the metal's.", "limits": "This is one ordered interface at 0 K, with one dopant atom in each cell. It has no steps, dislocations, vacancies, clusters or second phases, which can dominate a real sample, and nothing tests whether so much of the dopant would dissolve.", "interface": "Calculated figures here are r²SCAN's, unless another method is named. MoSi₂ (C11b, space group I4/mmm, with a = 3.20 and c = 7.82 Å before straining) is laid with its (001) face on Si(110), and its [0 1 0] direction along the semiconductor's [1 −1 1]. The semiconductor has r²SCAN's own lattice, and the contact is strained to fit it, by −1.8% along that direction and +4.1% across it. That leaves it under a mean tension of 3.4 GPa, which a relaxed film lacks. That stress lowers a dopant's energy inside the contact by about 0.11 eV for each 5 Å³ that it adds, and does the opposite for one that shrinks the crystal. This orientation was picked because it fits a small cell, and needn't be the one in which a real film grows. The Si ends in a plane of 4 Si (a whole one has 6). The next plane has 3 Si, and the one over it 6 Mo. The bonds from the semiconductor to the contact, up to 1.2 times the sum of the covalent radii, are 12 Si–Mo of 2.51 to 2.69 Å and 6 Si–Si of 2.34 to 2.65 Å. The slab has 29 Å of the semiconductor under 16 Å of the contact. The contact's far face is held on the strained crystal's sites, and is bare. Hydrogen closes every bond of the semiconductor's far face. The learned potential PET-MAD searched over where each crystal ends and how the two lie, with single atoms of Mo and Si added or removed, and r²SCAN relaxed 5 of its lowest structures. The lowest of those was taken. Short anneals with that potential then found no lower arrangement of the same atoms. The search may have missed a lower structure, and kept only abrupt ones, so any mixing or further reaction of the two crystals is left out. The structure wasn't compared with a measured one.", "definitions": "The segregation energy is that of the cell with S on the lowest site found at the interface, less that with it on the lowest found in one side's interior, both in place of Si. It is negative where the dopant prefers the interface, which reaches from about 3.3 Å under the boundary to 3.4 Å over it. The boundary is the height at which Si, below, meets MoSi₂. The energies in sites count from that lowest site at the interface. Every cell is neutral and has one dopant, so in an interior too the dopants form a sheet. Its carriers can pass to the other side, 1 to 2 nm away, so that reference isn't a bulk crystal's at a set Fermi level. The shift is the doped cell's barrier for electrons less the clean cell's, from the electrostatic potential at the deep atoms of each side, so that it includes any band bending in the first 1 to 2 nm. The barrier for holes changes by as much the other way. A barrier lies between the Fermi level and a band edge of bulk Si, and is negative where the Fermi level is in that band. S was also tried in place of Mo or as an interstitial, with DFT only where the potential put that near the lowest. Sites that replace different atoms are compared at the chemical potentials that the crystals Si and MoSi₂ set.", "warnings": ["In r²SCAN the fit leaves MoSi₂ under a mean tension of 3.4 GPa, which can move a misfitting dopant's energy there by tenths of an eV from a relaxed film's.", "Some of these results are doubtful; see the notes after them."], "dopant_density_in_1e14_per_cm2": 1.59, "segregation_energy_eV": {"from the interior of Si": {"r2SCAN": -1.96, "HSE06": -2.16}, "from the interior of MoSi₂": {"r2SCAN": -1.67, "HSE06": -1.8}}, "electron_barrier_shift_eV": {"r2SCAN": -0.14, "HSE06": -0.11}, "lowest_site_at_the_interface": {"relaxed_in": "r2SCAN", "place": "the first atomic layer of Si", "sort": "in place of Si", "height_over_the_boundary_A": -0.5, "neighbours": "3 Si at 2.28 to 2.33 Å and 2 Mo at 2.51 Å", "replaces_atom": 82}, "partition_energy_eV": {"inside MoSi₂ less inside Si": {"r2SCAN": -0.28, "HSE06": -0.37}}, "barriers_eV": {"r2SCAN": {"clean": {"for electrons": 0.54, "for holes": 0.24}, "doped": {"for electrons": 0.4, "for holes": 0.38}}, "HSE06": {"clean": {"for electrons": 0.7, "for holes": 0.45}, "doped": {"for electrons": 0.59, "for holes": 0.56}}}, "at_a_lower_density_in_r2SCAN": {"dopant_density_in_1e14_per_cm2": 0.8, "segregation_energy_eV": {"from the interior of Si": -1.92, "from the interior of MoSi₂": -1.64}, "electron_barrier_shift_eV": -0.04, "neighbours_at_the_interface": "3 Si at 2.28 to 2.38 Å and 2 Mo at 2.51 Å"}, "over_all_sorts_of_site_in_r2SCAN": {"lowest_sort": {"at the interface": "in place of Si", "inside Si": "as an interstitial", "inside MoSi₂": "in place of Si"}, "segregation_energy_eV": {"from the interior of Si": -1.94, "from the interior of MoSi₂": -1.67}, "electron_barrier_shift_eV": -0.14}, "sites": [{"relaxed_in": "r2SCAN", "place": "the interior of Si", "sort": "in place of Si", "height_over_the_boundary_A": -15.7, "neighbours": "4 Si at 2.41 to 2.47 Å", "replaces_atom": 45, "counts_as_the_interface": false, "energy_eV": {"r2SCAN": 1.96, "HSE06": 2.16}, "raises_the_upper_ends_levels_against_the_lowers_by_eV": {"r2SCAN": 0.59}}, {"relaxed_in": "r2SCAN", "place": "the interior of Si", "sort": "as an interstitial", "height_over_the_boundary_A": -14.7, "neighbours": "2 Si at 2.10 to 2.11 Å", "largest_move_of_another_atom_A": 0.6, "counts_as_the_interface": false, "energy_eV": {"r2SCAN": 1.94}}, {"relaxed_in": "r2SCAN", "place": "the interior of Si", "sort": "as an interstitial", "height_over_the_boundary_A": -14.3, "neighbours": "2 Si at 2.10 to 2.11 Å", "largest_move_of_another_atom_A": 0.6, "counts_as_the_interface": false, "energy_eV": {"r2SCAN": 1.95}, "raises_the_upper_ends_levels_against_the_lowers_by_eV": {"r2SCAN": 0.1}}, {"relaxed_in": "r2SCAN", "place": "the fifth atomic layer of Si", "sort": "in place of Si", "height_over_the_boundary_A": -8.1, "neighbours": "4 Si at 2.37 to 2.50 Å", "replaces_atom": 73, "counts_as_the_interface": false, "energy_eV": {"r2SCAN": 1.79}, "raises_the_upper_ends_levels_against_the_lowers_by_eV": {"r2SCAN": 0.53}}, {"relaxed_in": "r2SCAN", "place": "the second atomic layer of Si", "sort": "in place of Si", "height_over_the_boundary_A": -2.7, "neighbours": "4 Si at 2.24 to 2.65 Å", "replaces_atom": 79, "counts_as_the_interface": true, "energy_eV": {"r2SCAN": 0.53, "HSE06": 0.51}, "electron_barrier_shift_eV": {"r2SCAN": -0.38, "HSE06": -0.43}}, {"relaxed_in": "r2SCAN", "place": "the first atomic layer of Si", "sort": "in place of Si", "height_over_the_boundary_A": -1.0, "neighbours": "2 Si at 2.23 to 2.25 Å and 1 Mo at 2.53 Å", "replaces_atom": 82, "moved_off_that_site_A": 0.9, "counts_as_the_interface": true, "energy_eV": {"r2SCAN": 0.28}, "electron_barrier_shift_eV": {"r2SCAN": -0.01}}, {"relaxed_in": "r2SCAN", "place": "the first atomic layer of Si", "sort": "in place of Si", "height_over_the_boundary_A": -0.5, "neighbours": "3 Si at 2.28 to 2.33 Å and 2 Mo at 2.51 Å", "replaces_atom": 82, "counts_as_the_interface": true, "energy_eV": {"r2SCAN": 0.0, "HSE06": 0.0}, "electron_barrier_shift_eV": {"r2SCAN": -0.14, "HSE06": -0.11}}, {"relaxed_in": "r2SCAN", "place": "the first atomic layer of Si", "sort": "in place of Si", "height_over_the_boundary_A": -0.4, "neighbours": "1 Si at 2.19 Å and 2 Mo at 2.51 to 2.53 Å", "replaces_atom": 101, "moved_off_that_site_A": 0.7, "counts_as_the_interface": true, "energy_eV": {"r2SCAN": 0.5}, "electron_barrier_shift_eV": {"r2SCAN": -0.07}}, {"relaxed_in": "r2SCAN", "place": "the interface", "sort": "as an interstitial", "height_over_the_boundary_A": -0.4, "neighbours": "2 Si at 2.13 to 2.31 Å and 2 Mo at 2.42 to 2.49 Å", "largest_move_of_another_atom_A": 0.9, "counts_as_the_interface": true, "energy_eV": {"r2SCAN": 0.11}, "electron_barrier_shift_eV": {"r2SCAN": -0.03}}, {"relaxed_in": "r2SCAN", "place": "the interior of MoSi₂", "sort": "in place of Si", "height_over_the_boundary_A": 8.0, "neighbours": "5 Mo at 2.55 to 2.65 Å and 1 Si at 2.60 Å", "replaces_atom": 141, "counts_as_the_interface": false, "energy_eV": {"r2SCAN": 1.67, "HSE06": 1.8}}], "change_in_an_electrons_potential_energy": {"about": "In r²SCAN, with the dopant on that lowest site: the median over the other atoms in slices of 4 Å, against the deep atoms of Si.", "height_over_the_boundary_A": [-29, -26, -22, -19, -15, -10, -6, -2, 2, 6, 11, 14], "eV": [0.0, 0.0, 0.0, 0.0, 0.0, 0.0, -0.01, 0.02, 0.11, 0.13, 0.14, 0.15]}, "structures": {"about": "Cartesian positions in Å, both relaxed in r²SCAN. The doped one has the lowest site at the interface, and began from PET-MAD's relaxed structure. Atoms count from 1.", "cell": [[3.8496, 5.4442, 0.0], [-7.6993, 5.4442, 0.0], [0.0, 0.0, 59.1566]], "boundary_z": 36.88, "held_atoms": [1, 2, 3, 4, 13, 14, 15, 16, 25, 26, 27, 28, 37, 38, 39, 40, 41, 42, 139, 140, 146, 147, 153, 154, 160, 161, 167, 168, 174, 175], "clean": ["Si -1.929 8.173 7.717", "Si -3.854 4.068 7.717", "Si -3.854 5.441 9.626", "Si -1.930 6.800 9.626", "Si -1.930 8.162 11.548", "Si -3.855 4.079 11.548", "Si -3.855 5.440 13.472", "Si -1.930 6.802 13.472", "Si -1.931 8.162 15.397", "Si -3.856 4.079 15.397", "Si -3.856 5.440 17.321", "Si -1.931 6.801 17.321", "Si 1.920 2.729 7.718", "Si -3.854 9.513 7.718", "Si 3.845 5.441 9.627", "Si -5.779 6.801 9.627", "Si 1.920 2.718 11.550", "Si -3.855 9.524 11.550", "Si 3.844 5.440 13.474", "Si -5.780 6.802 13.475", "Si 1.919 2.718 15.400", "Si -3.855 9.524 15.400", "Si 3.843 5.440 17.326", "Si -5.781 6.802 17.327", "Si -1.929 2.729 7.718", "Si -0.005 4.069 7.718", "Si -0.005 5.441 9.627", "Si 1.920 6.801 9.627", "Si -1.930 2.718 11.550", "Si -0.005 4.079 11.550", "Si -0.006 5.440 13.475", "Si 1.919 6.802 13.474", "Si -1.931 2.718 15.400", "Si -0.006 4.079 15.400", "Si -0.007 5.439 17.327", "Si 1.918 6.801 17.326", "H -1.929 7.306 6.500", "H -3.854 4.936 6.500", "H -5.779 7.306 6.501", "H -3.854 10.380 6.501", "H -1.928 1.861 6.502", "H -0.005 4.937 6.502", "Si -1.932 8.162 19.245", "Si -3.857 4.079 19.245", "Si -3.857 5.440 21.168", "Si -1.932 6.801 21.168", "Si -1.932 8.162 23.090", "Si -3.858 4.078 23.090", "Si -3.858 5.441 25.010", "Si -1.933 6.800 25.010", "Si -1.932 8.163 26.928", "Si -3.859 4.078 26.928", "Si 1.918 2.718 19.253", "Si -3.856 9.524 19.252", "Si 3.843 5.441 21.178", "Si -5.781 6.803 21.180", "Si 1.918 2.720 23.109", "Si -3.856 9.526 23.105", "Si 3.845 5.444 25.032", "Si -5.779 6.807 25.038", "Si 1.922 2.727 26.969", "Si -3.851 9.534 26.961", "Si -1.932 2.717 19.252", "Si -0.007 4.079 19.253", "Si -0.008 5.438 21.181", "Si 1.917 6.800 21.178", "Si -1.934 2.715 23.105", "Si -0.009 4.077 23.109", "Si -0.011 5.434 25.038", "Si 1.914 6.797 25.032", "Si -1.941 2.706 26.961", "Si -0.015 4.069 26.969", "Si -3.862 5.448 28.839", "Si -1.931 6.793 28.839", "Si -1.930 8.166 30.740", "Si -3.863 4.074 30.740", "Si -3.856 5.453 32.639", "Si -1.938 6.787 32.639", "Si -1.979 8.250 34.465", "Si -3.817 3.989 34.465", "Si -0.974 8.842 37.241", "Si -2.158 7.004 36.428", "Si 0.004 0.014 28.887", "Si -5.772 6.827 28.908", "Si 1.944 2.757 30.845", "Si -3.827 9.559 30.819", "Si 0.040 0.091 32.716", "Si -5.726 6.874 32.796", "Si 2.008 2.859 34.716", "Si -3.801 9.745 34.688", "Si -5.414 7.836 37.021", "Si -0.020 5.413 28.908", "Si 1.903 6.782 28.887", "Si -1.967 2.681 30.819", "Si -0.039 4.039 30.845", "Si -0.069 5.366 32.796", "Si 1.865 6.705 32.716", "Si -1.995 2.494 34.688", "Si -0.105 3.936 34.716", "Si -0.383 4.403 37.021", "Si -2.190 1.627 36.955", "Mo -5.230 5.653 38.334", "Si -5.141 5.675 40.923", "Si -2.899 6.119 39.509", "Mo -3.545 10.658 42.209", "Si -5.149 5.666 43.488", "Mo -2.556 3.829 38.359", "Si -2.568 3.867 40.921", "Si -0.334 4.302 39.590", "Mo -0.974 8.842 42.215", "Si -2.575 3.848 43.487", "Mo -0.003 2.035 38.322", "Si -0.007 2.038 40.911", "Si -5.464 7.937 39.590", "Mo 1.596 7.025 42.209", "Si -0.013 2.033 43.492", "Mo -3.242 8.410 38.359", "Si -3.230 8.372 40.921", "Si -0.974 8.842 39.658", "Mo -5.474 7.936 42.212", "Si -3.223 8.391 43.487", "Mo -0.568 6.586 38.334", "Si -0.657 6.564 40.923", "Si -2.225 1.585 39.587", "Mo -2.899 6.119 42.192", "Si -0.650 6.572 43.488", "Mo 1.905 4.759 38.322", "Si 1.908 4.757 40.911", "Si -3.573 10.654 39.587", "Mo -0.325 4.303 42.212", "Si 1.914 4.761 43.492", "Si -3.639 5.235 36.429", "Si -3.608 10.611 36.955", "Si -3.542 10.656 44.826", "Mo 1.913 4.758 46.110", "Si 1.913 4.757 48.728", "Si -3.541 10.656 47.395", "Mo -0.332 4.304 50.020", "Si -0.333 4.304 52.657", "Si 1.913 4.757 51.324", "Si -0.974 8.841 44.827", "Mo -3.220 8.387 46.106", "Si -3.220 8.387 48.728", "Si -0.974 8.841 47.394", "Mo -5.466 7.933 50.020", "Si -5.466 7.933 52.657", "Si -3.220 8.387 51.324", "Si 1.593 7.026 44.826", "Mo -0.654 6.573 46.106", "Si -0.654 6.573 48.728", "Si 1.592 7.026 47.395", "Mo -2.899 6.119 50.019", "Si -2.899 6.118 52.657", "Si -0.653 6.572 51.324", "Si -5.467 7.934 44.827", "Mo -0.012 2.036 46.110", "Si -0.012 2.036 48.728", "Si -5.465 7.934 47.395", "Mo 1.592 7.025 50.021", "Si 1.592 7.026 52.657", "Si -0.012 2.035 51.324", "Si -2.899 6.119 44.822", "Mo -5.144 5.665 46.106", "Si -5.145 5.665 48.728", "Si -2.899 6.119 47.393", "Mo -3.541 10.656 50.021", "Si -3.541 10.655 52.657", "Si -5.145 5.665 51.324", "Si -0.331 4.304 44.827", "Mo -2.578 3.851 46.106", "Si -2.578 3.850 48.728", "Si -0.333 4.304 47.395", "Mo -0.974 8.841 50.018", "Si -0.974 8.841 52.657", "Si -2.578 3.850 51.324"], "doped": ["Si -1.929 8.173 7.783", "Si -3.854 4.068 7.783", "Si -3.854 5.441 9.691", "Si -1.930 6.800 9.691", "Si -1.931 8.162 11.613", "Si -3.856 4.078 11.612", "Si -3.858 5.438 13.535", "Si -1.932 6.800 13.535", "Si -1.934 8.159 15.459", "Si -3.859 4.076 15.458", "Si -3.860 5.437 17.382", "Si -1.935 6.797 17.382", "Si 1.920 2.729 7.784", "Si -3.854 9.513 7.783", "Si 3.845 5.441 9.692", "Si -5.779 6.801 9.692", "Si 1.919 2.718 11.614", "Si -3.856 9.522 11.614", "Si 3.842 5.438 13.537", "Si -5.782 6.800 13.537", "Si 1.916 2.715 15.462", "Si -3.858 9.521 15.461", "Si 3.839 5.437 17.386", "Si -5.785 6.798 17.386", "Si -1.929 2.729 7.784", "Si -0.005 4.069 7.784", "Si -0.005 5.441 9.693", "Si 1.920 6.801 9.693", "Si -1.931 2.718 11.615", "Si -0.006 4.078 11.614", "Si -0.008 5.438 13.538", "Si 1.917 6.800 13.537", "Si -1.934 2.715 15.461", "Si -0.009 4.077 15.462", "Si -0.011 5.436 17.387", "Si 1.914 6.797 17.385", "H -1.929 7.306 6.566", "H -3.854 4.936 6.566", "H -5.779 7.306 6.567", "H -3.854 10.380 6.567", "H -1.928 1.861 6.567", "H -0.005 4.937 6.568", "Si -1.937 8.158 19.306", "Si -3.862 4.074 19.304", "Si -3.863 5.435 21.226", "Si -1.938 6.795 21.228", "Si -1.939 8.156 23.150", "Si -3.864 4.072 23.146", "Si -3.866 5.433 25.065", "Si -1.940 6.792 25.070", "Si -1.941 8.153 26.989", "Si -3.867 4.068 26.979", "Si 1.913 2.714 19.312", "Si -3.861 9.520 19.310", "Si 3.837 5.435 21.235", "Si -5.787 6.797 21.237", "Si 1.912 2.714 23.164", "Si -3.862 9.519 23.160", "Si 3.838 5.437 25.085", "Si -5.786 6.800 25.092", "Si 1.915 2.720 27.021", "Si -3.858 9.525 27.012", "Si -1.937 2.713 19.310", "Si -0.012 4.074 19.312", "Si -0.014 5.433 21.238", "Si 1.911 6.795 21.235", "Si -1.941 2.709 23.160", "Si -0.016 4.071 23.164", "Si -0.018 5.427 25.093", "Si 1.907 6.789 25.084", "Si -1.948 2.699 27.011", "Si -0.022 4.062 27.021", "Si -3.873 5.435 28.890", "Si -1.941 6.780 28.902", "Si -1.942 8.151 30.807", "Si -3.874 4.058 30.786", "Si -3.882 5.428 32.685", "Si -1.949 6.758 32.711", "Si -1.995 8.317 34.452", "Si -3.793 4.004 34.541", "Si -0.914 8.908 37.263", "S -2.184 7.155 36.408", "Si -0.002 0.006 28.936", "Si -5.780 6.820 28.958", "Si 1.936 2.750 30.894", "Si -3.834 9.550 30.866", "Si 0.037 0.088 32.754", "Si -5.730 6.870 32.844", "Si 2.006 2.862 34.755", "Si -3.826 9.764 34.739", "Si -5.483 7.877 37.068", "Si -0.026 5.406 28.959", "Si 1.897 6.774 28.935", "Si -1.972 2.673 30.863", "Si -0.046 4.033 30.894", "Si -0.065 5.358 32.847", "Si 1.862 6.703 32.759", "Si -1.995 2.491 34.727", "Si -0.105 3.929 34.755", "Si -0.345 4.334 37.071", "Si -2.175 1.621 36.977", "Mo -5.207 5.668 38.331", "Si -5.146 5.683 40.931", "Si -2.905 6.117 39.534", "Mo -3.539 10.662 42.219", "Si -5.147 5.671 43.494", "Mo -2.543 3.855 38.372", "Si -2.565 3.868 40.934", "Si -0.320 4.309 39.611", "Mo -0.981 8.837 42.208", "Si -2.576 3.853 43.493", "Mo -0.021 2.013 38.362", "Si -0.013 2.036 40.926", "Si -5.462 7.958 39.611", "Mo 1.590 7.029 42.219", "Si -0.014 2.038 43.497", "Mo -3.219 8.391 38.328", "Si -3.232 8.381 40.926", "Si -0.964 8.855 39.669", "Mo -5.468 7.937 42.220", "Si -3.223 8.392 43.495", "Mo -0.605 6.614 38.289", "Si -0.651 6.568 40.919", "Si -2.253 1.585 39.601", "Mo -2.897 6.127 42.193", "Si -0.653 6.575 43.495", "Mo 1.909 4.771 38.359", "Si 1.912 4.767 40.924", "Si -3.563 10.636 39.603", "Mo -0.329 4.312 42.219", "Si 1.914 4.764 43.498", "Si -3.552 5.266 36.481", "Si -3.620 10.627 36.987", "Si -3.541 10.659 44.832", "Mo 1.913 4.760 46.115", "Si 1.913 4.759 48.731", "Si -3.541 10.657 47.398", "Mo -0.332 4.305 50.023", "Si -0.333 4.304 52.657", "Si 1.913 4.757 51.324", "Si -0.975 8.843 44.834", "Mo -3.220 8.389 46.109", "Si -3.220 8.388 48.731", "Si -0.975 8.842 47.398", "Mo -5.466 7.934 50.023", "Si -5.466 7.933 52.657", "Si -3.220 8.387 51.324", "Si 1.592 7.029 44.832", "Mo -0.655 6.575 46.110", "Si -0.654 6.574 48.731", "Si 1.592 7.027 47.398", "Mo -2.899 6.120 50.022", "Si -2.899 6.118 52.657", "Si -0.653 6.572 51.324", "Si -5.467 7.937 44.833", "Mo -0.012 2.038 46.115", "Si -0.012 2.037 48.731", "Si -5.466 7.936 47.398", "Mo 1.592 7.026 50.024", "Si 1.592 7.026 52.657", "Si -0.012 2.035 51.324", "Si -2.899 6.122 44.827", "Mo -5.144 5.667 46.109", "Si -5.145 5.666 48.731", "Si -2.899 6.121 47.397", "Mo -3.541 10.656 50.023", "Si -3.541 10.655 52.657", "Si -5.145 5.665 51.324", "Si -0.332 4.307 44.832", "Mo -2.580 3.854 46.109", "Si -2.578 3.851 48.731", "Si -0.333 4.306 47.398", "Mo -0.974 8.841 50.020", "Si -0.974 8.841 52.657", "Si -2.578 3.850 51.324"]}, "notes_on_the_results": {"warnings": ["In r²SCAN a site about halfway to the interior of Si differs from the like site there by −0.17 eV, so that reference depends on its depth or its neighbours."]}, "run_times": ["r²SCAN relaxation in our DFT code, 36 runs (175 to 350 atoms): 147 to 555 s each on 16 vCPUs (AMD EPYC, Intel Xeon).", "search of the dopant's sites with the learned potential PET-MAD (175 atoms): 805 s on 16 vCPUs (AMD EPYC).", "r²SCAN single point in our DFT code, 27 runs (2 to 176 atoms): 3 to 1,012 s each on 16 vCPUs (AMD EPYC, Intel Xeon).", "HSE06 single point in our DFT code, 10 runs (175 atoms): 222 to 547 s each on 32 vCPUs (AMD EPYC).", "r²SCAN single point in our DFT code, 4 runs (350 atoms): 245 to 327 s each on 32 vCPUs (AMD EPYC).", "r²SCAN band edges of a bulk crystal in our DFT code, 2 runs (2 atoms): 5 s each on 16 vCPUs (AMD EPYC).", "HSE06 band edges of a bulk crystal in our DFT code (2 atoms): 7 s on 16 vCPUs (AMD EPYC)."]}